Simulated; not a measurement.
{"formula": "Y3Rh2Ge4", "space_group": "C2/m", "property": "Bader charges", "method": {"name": "r²SCAN, with Bader's analysis of the density", "program": "our DFT code", "known_error": "In our tests on over 100 crystals, our DFT code's and VASP's mean charges of an element differed by 0.01 e in the median, and by about 0.3 e at most, in perchlorates, where our DFT code's match a calculation with all the electrons."}, "notes": ["Sites are numbered by element in the order of the structure's list, and are given only where an element's atoms differ by 0.05 e or more.", "A Bader charge is not an oxidation state: in a salt it's usually smaller, and in an alloy it also counts how the atoms share the space.", "Our own script averages the atoms' charges, and gives any maximum of the density on a bond between two like atoms of a non-metal or metalloid to those atoms.", "Electrons between the atoms, as in an electride, count as an atom's unless the density has a maximum there."], "values": {"mean_charges_e": {"Y": 1.67, "Rh": -0.93, "Ge": -0.78}, "charges_of_unlike_sites_e": {"Ge1": -0.56, "Ge2": -1.0}, "mean_basin_volumes_Å3": {"Y": 15.7, "Rh": 20.5, "Ge": 22.4}}, "structure": {"cell": {"a": 10.812, "b": 4.249, "c": 8.181, "beta": 109.02}, "sites": [["Y", "2a", 0, 0, 0], ["Y", "4i", 0.3752, 0, 0.3046], ["Rh", "4i", 0.3113, 0, 0.6329], ["Ge", "4i", 0.0895, 0, 0.3991], ["Ge", "4i", 0.29, 0, 0.926]], "relaxed_in": "r²SCAN", "starting_structure": "a calculated one from the Alexandria database"}, "ground_state": {"method": "r²SCAN", "program": "our DFT code", "energy_above_hull_meV_per_atom": 11, "magnetic_order": "none"}, "run_times": {"this_property": ["Our DFT code, r²SCAN single point with Bader charges (9 atoms, 480 k-points): 13 s on 16 vCPUs (AMD EPYC)."]}}